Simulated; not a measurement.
{"formula": "RbPdHCl6", "space_group": "P-1", "property": "refractive index and optical absorption", "method": {"name": "r²SCAN+rVV10 by independent particles, moved to HSE06's gap, without excitons, local fields, phonons or spin–orbit coupling", "program": "dft", "known_error": "In our tests on 54 crystals with direct gaps over 1.2 eV, it missed the refractive index measured below the gap by 3% on average, while Abbe numbers were about a quarter too high, and absorption near the edge was often only half the measured."}, "notes": ["The onsets share the error of HSE06's gap. We have no test on such crystals, and in our tests on nine compounds of Pd, Pt or Ir without moments, none an oxide, fluoride or chloride, HSE06 missed the measured gap by 0.3 eV on average, either way.", "Coordinates of k are in the reciprocal axes of the conventional cell.", "The remaining notes are on the crystal's structure and ground state.", "In our tests on compounds of Rh, Ir, Pd, Pt or Au with oxygen or a halogen, the gap in r²SCAN+rVV10 was typically 30 to 50% narrower than HSE06's, which may itself be too wide."], "values": {"refractive_index_at_long_wavelengths": 2.15, "electronic_permittivity": 4.63, "refractive_index_at_589_nm": 2.51, "refractive_index_at_589_nm_by_polarisation": {"at 17° from b": 2.34, "at 19° from a": 2.47, "at 7° from c": 2.71}, "birefringence_at_long_wavelengths": 0.197, "birefringence_at_589_nm": 0.371, "abbe_number": null, "onset_of_direct_absorption_at_1_per_μm_eV": 2.36, "onset_above_band_gap_eV": 0.3, "onset_of_direct_absorption_at_10_per_μm_eV": 2.54, "direct_absorption_at_589_nm_per_μm": 0, "efficiency_of_an_ideal_solar_cell_0.5_μm_thick_by_direct_absorption_percent": 13.1}, "structure": {"cell": {"a": 5.928, "b": 6.103, "c": 7.538, "alpha": 104.39, "beta": 107.94, "gamma": 109.17}, "sites": [["Rb", "1a", 0, 0, 0], ["Pd", "1g", 0, 0.5, 0.5], ["H", "1h", 0.5, 0.5, 0.5], ["Cl", "2i", 0.082, 0.5934, 0.2381], ["Cl", "2i", 0.2793, 0.3041, 0.5264], ["Cl", "2i", 0.3546, 0.8787, 0.7397]], "relaxed_in": "r²SCAN+rVV10", "starting_structure": "a calculated one from the Alexandria database"}, "ground_state": {"method": "r²SCAN+rVV10", "program": "dft", "energy_above_hull_meV_per_atom": 58, "magnetic_order": "none"}, "notes_on_the_results": {"notes": ["Every transition is moved up by 0.95 eV, which makes the least direct gap 2.33 eV, as in HSE06. The band gap in HSE06 is 2.06 eV, and without phonons nothing is absorbed between the two.", "The transition across r²SCAN+rVV10's least direct gap, at a point near k = (0.2, −0.2, 0.46), is weak: its Kane energy 2|p|²/m is 0.01 eV, as a mean over polarisations. No transition at that point up to 3.0 eV higher has a mean Kane energy of 1 eV.", "The polarisations' onsets lie close together: their spread, from where one reaches 1 per μm to where all do, is 0.07 eV.", "Up to 9 eV, the mean ε₂, smoothed by 0.1 eV, has peaks of 8.0 at 3.0 eV, 2.7 at 4.5 eV and 4.4 at 5.5 eV.", "The mean index rises by 0.5936 from 656 to 486 nm, for an Abbe number of 2.5, which doesn't count, since the crystal absorbs at or near those wavelengths.", "Sunlight (AM1.5G) offers 13.3 mA/cm² above the band gap of 2.06 eV, of which a film 500 nm thick on a mirror, with no reflection at its front, absorbs 8.2 by direct transitions. With only the radiative loss of a perfect absorber with that gap, a film's efficiency would be 13.1%."]}, "run_times": {"this_property": ["HSE06 single point with band energies (9 atoms, 72 k-points, bands at 6 k-points): 15 s on 16 vCPUs (Intel Xeon).", "r²SCAN+rVV10 single point with independent-particle optics (9 atoms, 80 k-points, 40-point k-mesh for the optics, 82 bands, k·p interpolation between the k-points): 82 s on 4 vCPUs (Intel Xeon).", "r²SCAN+rVV10 single point with independent-particle optics (9 atoms, 80 k-points, 1 k-point for the optics, 19 empty bands): 59 s on 4 vCPUs (Intel Xeon).", "Together these used 13 vCPU-minutes."]}}